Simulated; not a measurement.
{"formula": "CoP2", "space_group": "P2_1/c", "property": "an insulator's quasiparticle gap, as photoemission measures it", "method": {"name": "G₀W₀, starting from the crystal as relaxed in r²SCAN", "program": "dft", "settings": {"start": "PBE"}, "as_run": ["G₀W₀ from PBE, by the DFT code, on the structure that r²SCAN relaxed in the DFT code, with the screening's full dependence on frequency and without spin–orbit coupling or phonons."], "by_quantity": ["band gap, least direct gap: G₀W₀ from PBE"], "in_general": "One step of many-body perturbation theory corrects a starting functional's band edges for screened exchange and correlation. Excitons, phonons and spin–orbit coupling, which usually lower absorption edges, are left out. Started from r²SCAN it averaged 0.1 eV above 24 simple solids' measured gaps, and started from HSE06 0.3, scattering by 0.2. Those tests extrapolated the basis, where this calculation takes the DFT code's correction for it, and their errors needn't hold where compact d or f levels form a band edge. The DFT code calculates the quasiparticle levels. Our own scripts extrapolate them in k-points, apply the DFT code's correction for the incomplete basis, interpolate the corrections onto the crystal's denser bands, and for heavy atoms may estimate spin–orbit coupling from its effect in r²SCAN.", "caveats": ["One step of GW depends on its start. From PBE it usually leaves gaps too narrow, most with shallow filled d levels, or where it more than doubles PBE's gap."]}, "notes": ["G₀W₀ from PBE, by the DFT code, on the structure that r²SCAN relaxed in the DFT code, with the screening's full dependence on frequency and without spin–orbit coupling or phonons."], "caution": "Some of these results are doubtful; see the notes after them.", "values": {"band_gap_by_G₀W₀_from_PBE_in_eV": 0.71, "least_direct_gap_by_G₀W₀_from_PBE_in_eV": 0.71, "excess_of_the_least_direct_gap_over_the_band_gap_by_G₀W₀_from_PBE_in_eV": 0}, "structure": {"cell": {"a": 5.519, "b": 5.523, "c": 5.586, "beta": 114.34}, "sites": [["Co", "4e", 0.2279, 0.0019, 0.2123], ["P", "4e", 0.1607, 0.1279, 0.8187], ["P", "4e", 0.3424, 0.6262, 0.1327]], "relaxed_in": "r²SCAN", "starting_structure": "a measured one from the Crystallography Open Database"}, "notes_on_the_results": {"notes": ["Band gap by G₀W₀: 0.71 eV, direct, at the zone-boundary point k = (0.5, 0, 0). Other k-points, in another valley or along a flat band, lie so near an edge in energy that whether the gap is direct is too close to tell. Taken at face value, the conduction band is 0.02 eV higher at a point near k = (0.16, 0.35, 0.21) than at the zone-boundary point k = (0.5, 0, 0). In r²SCAN the conduction-band bottom is at a point near k = (0.04, 0, 0.22), where G₀W₀'s band is too near its own bottom to tell which is lower. Here k is in the reciprocal axes of the conventional cell.", "In PBE, G₀W₀'s two edge states lie 0.50 eV apart. The quasiparticles' weights Z are 0.73 at the top and 0.69 at the bottom.", "Convergence: 90 k-points, with the screening and the empty bands cut off at 100 eV, give an unconverged 1.08 eV between the final edge states. Extrapolating the mesh, from 48 and 90 points, changes that by 0.00 eV. The DFT code's own correction for the incomplete basis, taken from two further runs on that finer mesh, one without it and one with it and with the program's own choice of bands and screening cutoff, changes those states' separation by −0.37 eV. An edge lies between the mesh's points, where the correction is interpolated. The numerical error is about ±0.28 eV, mostly from the basis. That error's share from the basis isn't measured for this crystal, but is taken as 40% of the correction, and at least 0.25 eV.", "The compact d levels of Co converge very slowly with the basis in GW, so where they form a band edge, the gap rests on the DFT code's correction for that basis, and may be off by a few tenths of an eV. But its accuracy isn't established for Co, where the error may be larger. If the gap lies between d levels of Co, it is among the least sure in GW, and two starts can differ by over 0.5 eV."], "on_the_method": {"caveats": ["The compact d levels of Co converge very slowly with the basis in GW, so where they form a band edge, the gap rests on the DFT code's correction for that basis, and may be off by a few tenths of an eV. But its accuracy isn't established for Co, where the error may be larger.", "An edge lies between the mesh's points, where the correction is interpolated. The numerical error is about ±0.28 eV, mostly from the basis. That error's share from the basis isn't measured for this crystal, but is taken as 40% of the correction, and at least 0.25 eV."], "uncertainty_of_the_calculation": {"band gap": "0.28 eV"}}}, "run_times": {"this_calculation": ["G₀W₀@PBE quasiparticle energies with their ground state, 2 runs (12 atoms, 406 bands, 100 eV screening cutoff): 5.4 min (48 k-points) and 16 min (90 k-points) on 16 vCPUs (AMD EPYC).", "G₀W₀@PBE quasiparticle energies without the basis correction, with their ground state (12 atoms, 90 k-points, 406 bands, 100 eV screening cutoff): 2.1 min on 16 vCPUs (Intel Xeon).", "G₀W₀@PBE quasiparticle energies with the basis correction, with their ground state (12 atoms, 90 k-points, 274 bands, 100 eV screening cutoff): 5.8 min on 16 vCPUs (Intel Xeon).", "r²SCAN single point with band energies (12 atoms, 150 k-points, bands at 42 k-points): 10 s on 4 vCPUs (AMD EPYC).", "Together these used 7.7 vCPU-hours."]}}